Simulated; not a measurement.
{"formula": "NbRu4Ga3", "space_group": "Pmmm", "property": "Mössbauer parameters", "of": {"nucleus": "99Ru"}, "method": {"name": "r²SCAN", "program": "dft", "known_error": "In our tests its isomer shifts missed 11 measured ones by 0.06 mm/s on average, of a range of 1.9."}, "notes": ["The parameters are for atoms at rest. Velocities are for the γ ray of 89.4 keV. The coupling is eQVzz, for the excited level's tabulated quadrupole moment Q of +231 mb (Stone, IAEA, INDC(NDS)-0833, 2021). A site's number counts its element's sites in the structure's order.", "The isomer shift is against Ru metal, from the density at the nucleus by a straight line that is fitted to the measured shifts of 11 sites. Four of those are complex ions, which we calculated in salts of our own choice. We haven't compared this nucleus's calculated couplings with measured ones.", "Where the asymmetry is near 1, the signs and Vzz's axis say little."], "structure": {"cell": {"a": 3.099, "b": 4.289, "c": 8.468}, "sites": [["Nb", "1a", 0, 0, 0], ["Ru", "1f", 0.5, 0.5, 0], ["Ru", "1h", 0.5, 0.5, 0.5], ["Ru", "2s", 0.5, 0, 0.2512], ["Ga", "1c", 0, 0, 0.5], ["Ga", "2r", 0, 0.5, 0.2526]], "relaxed_in": "r²SCAN", "starting_structure": "a calculated one from the Alexandria database"}, "values": {"sites": {"Ru1": {"isomer_shift_mm_per_s": -0.31, "quadrupole_coupling_mm_per_s": -0.39, "Vzz_1e21_V_per_m2": -4.99, "asymmetry": 0.09, "Vzz_axis": "along c"}, "Ru2": {"isomer_shift_mm_per_s": -0.63, "quadrupole_coupling_mm_per_s": -0.06, "Vzz_1e21_V_per_m2": -0.81, "asymmetry": 0.83, "Vzz_axis": "along c"}, "Ru3": {"isomer_shift_mm_per_s": -0.46, "quadrupole_coupling_mm_per_s": -0.35, "Vzz_1e21_V_per_m2": -4.58, "asymmetry": 0.07, "Vzz_axis": "along b"}}, "mean_isomer_shift_mm_per_s": -0.47}, "ground_state": {"method": "r²SCAN", "program": "dft", "energy_above_hull_meV_per_atom": 53, "magnetic_order": "none"}, "notes_on_the_results": {"notes": ["By Löwdin's projections, Ru1's d orbitals hold 7.43 electrons, and dxy + dx²−y² − (dxz + dyz)/2 − dz² is −0.11, with z along the axis of Vzz; Ru2's d orbitals hold 7.54 electrons, and dxy + dx²−y² − (dxz + dyz)/2 − dz² is +0.01, with z along the axis of Vzz; Ru3's d orbitals hold 7.47 electrons, and dxy + dx²−y² − (dxz + dyz)/2 − dz² is −0.09, with z along the axis of Vzz. These counts move charge from anions to cations, so they compare only between sites with like neighbours, and to about 0.03 electron. A positive imbalance makes Vzz more positive, but uneven p orbitals, which aren't counted, often outweigh it."]}, "run_times": {"this_property": ["r²SCAN single point with electric field gradients, 2 runs (8 atoms): 14 s (1,650 k-points) and 24 s (3,458 k-points) on 16 vCPUs (AMD EPYC).", "r²SCAN single point (8 atoms, 704 k-points): 31 s on 4 vCPUs (AMD EPYC).", "Together these used 12 vCPU-minutes."]}}